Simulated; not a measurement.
{"formula": "Tl2Hg3S4", "space_group": "C2/c", "property": "the gap's shift by zero-point motion and by warming, and its slope", "method": {"name": "the gap with temperature, starting from the crystal as relaxed in r²SCAN+rVV10", "program": "VASP 6.6.1; our DFT code; the learned potential PET-OMAD; the learned potential PET-MAD", "settings": {"functional": "r2SCAN"}, "run_in": "r²SCAN", "in_general": "Second-order perturbation theory (Allen, Heine and Cardona, non-adiabatic) shifts the ground state's band edges by PBEsol's or r²SCAN's harmonic phonons, corrected for long polar waves. Thermal expansion comes from a learned potential, which relaxes the crystal itself, and its effect from the ground state's method. Anharmonicity, spin–orbit coupling and excitons are omitted. PBE's zero-point shifts mostly lie within 25% of measured ones (Miglio and others, 2020), and slopes are usually too gentle. A run that names no functional takes r²SCAN where the tool allows that for the crystal, and otherwise PBEsol. In our tests on 15 crystals, r²SCAN's zero-point shifts were 40% over measured ones at the median. PBEsol's shifts are ABINIT's or Quantum ESPRESSO 7.5's, with our own pseudopotentials. r²SCAN's are VASP's, from displaced supercells. Our scripts join the sums and work out α, the expansion, supercells' force constants and, outside ABINIT, the longest waves.", "caveats": ["Its expansion is a learned potential's. Such potentials' expansions are typically 10 to 20% off measurement, and they often err on which axis expands more."]}, "caution": "Some of these results are doubtful; see the notes after them.", "values": {"zero-point_shift_of_the_gap_with_r²SCAN's_phonons_in_meV": null, "shift_of_the_gap_at_300_K_from_the_static_crystal's_with_r²SCAN's_phonons_in_meV": null, "change_of_the_gap_with_temperature_near_300_K_with_r²SCAN's_phonons_in_meV/K": null, "change_of_the_gap_with_temperature_near_300_K_at_a_fixed_lattice_with_r²SCAN's_phonons_in_meV/K": null, "zero-point_shift_of_the_gap_at_a_fixed_lattice_with_r²SCAN's_phonons_in_meV": null, "shift_of_the_gap_at_300_K_at_a_fixed_lattice_with_r²SCAN's_phonons_in_meV": null, "band_gap_at_300_K_with_r²SCAN's_phonons_in_eV": null, "Fröhlich_coupling_α_of_the_more_strongly_coupled_carrier_with_r²SCAN's_phonons": null}, "structure": {"cell": {"a": 11.538, "b": 6.734, "c": 12.999, "beta": 114.91}, "sites": [["Tl", "8f", 0.1744, 0.0786, 0.0499], ["Hg", "4e", 0, 0.125, 0.25], ["Hg", "8f", 0.059, 0.3869, 0.6527], ["S", "8f", 0.0888, 0.3516, 0.4265], ["S", "8f", 0.1804, 0.1117, 0.7556]], "relaxed_in": "r²SCAN+rVV10", "starting_structure": "a measured one from the Crystallography Open Database"}, "notes_on_the_results": {"notes": ["The gap with temperature, by the non-adiabatic theory of Allen, Heine and Cardona in VASP, with r²SCAN's electrons and harmonic phonons in the ground state's own cell: not settled. In r²SCAN a phonon branch is imaginary or nearly so between the wave vectors that were calculated. Either the crystal is close to a distortion or the interpolation fails, and harmonic averages can't be trusted. What was calculated follows, but may be far off, and counts as no value. Between the ground state's band edges this calculation has a gap of 1.77 eV.", "At a fixed lattice, zero-point motion moves the valence edge (at a point near k = (0.73, 0.4, −0.24)) by +66 meV and the conduction edge (at Γ) by −58, and so the gap by −124. At 300 K these are +173, −174 and −347 meV.", "For comparison, the long-range field of polar phonons alone would bind a hole by 40 meV (α = 1.9, with ⟨√m⟩² = 1 electron masses), and an electron by 22 meV (α = 1.1, with ⟨√m⟩² = 0.33 electron masses). That is Fröhlich's αħω, with ε∞ = 8.3, ε₀ = 20.4 and a mean polar phonon of 21 meV. The Born charges and ε∞ are by perturbation theory in our DFT code, with r²SCAN.", "The phonons' mean energy is 16 meV. The atoms' root mean square displacements along one axis at 0 and 300 K are, in pm: S 5.8 and 14.8; Hg 4.4 and 16.5; Tl 4.7 and 17.8.", "The thermal expansion is by the quasi-harmonic approximation to first order, in the learned potential PET-OMAD, on a structure that the potential relaxed and DFT didn't. Put on the ground state's own cell, it changes the volume by +0.30% at 0 K and +1.48% at 300 K, by which temperature it has changed a by +1.61%, b by +0.34% and c by −0.43%. In r²SCAN+rVV10 that moves the gap by +4 and +29 meV, with a slope of +0.087 meV/K near 300 K. Such potentials' expansions are typically 10 to 20% off measurement, and they often err on which axis expands more. A check by a second learned potential gave no usable result.", "At a fixed lattice, the gap changes by −0.927 meV/K near 300 K. With the expansion's +4 and +29 meV, its shifts at 0 and 300 K would be −120 and −318 meV, with a slope of −0.840 meV/K, but those totals count as no value. None of these shifts is settled.", "The phonons were calculated in one supercell, of 54 atoms and with one wave vector for its electrons, and interpolated to a mesh of 12×12×6, with a correction for longer polar waves. Halving that mesh moves the shifts at 0 and 300 K by 26 and 14 meV, and the slope by 0.05 meV/K. The sum's broadening, of 20 meV, makes the polar phonons' part of the slope a tenth or two too steep. The valence edge's shift was taken 0.10 Å⁻¹ from it, at the nearest point that the sums' meshes hold, which makes it less sure. Some phonons come out imaginary or next to zero from the interpolation, and the imaginary ones are left out. Spin–orbit coupling is left out, which with Hg and Tl can change an edge and its shift.", "A second run, in a wider supercell, could outlast the 20 hours that a run is given here."]}, "run_times": {"this_calculation": ["Our DFT code, r²SCAN single point (18 atoms, 32 k-points): 8 s on 4 vCPUs (AMD EPYC).", "Our DFT code, r²SCAN DFPT permittivity and Born charges with their ground state (18 atoms, 32 k-points, further k-points of its own for the field's response): 72 s on 16 vCPUs (AMD EPYC).", "The learned potential PET-OMAD, relaxation, and quasi-harmonic phonons in supercells (18-atom unit cell): 81 s on 16 vCPUs (Intel Xeon).", "Our DFT code, r²SCAN+rVV10 single point, 4 runs (18 atoms, 96 k-points): 7 to 18 s each on 16 vCPUs (AMD EPYC), summing to 49 s.", "Our DFT code, r²SCAN+rVV10 single point with band energies, 4 runs (18 atoms, 24 k-points, bands at 33 k-points): 6 to 21 s each on 16 vCPUs (AMD EPYC), summing to 41 s.", "Our DFT code, r²SCAN+rVV10 single point with band energies (18 atoms, 24 k-points, bands at 1 k-point): 9 s on 4 vCPUs (AMD EPYC).", "The learned potential PET-MAD, relaxation, and quasi-harmonic phonons in supercells (18-atom unit cell): 89 s on 16 vCPUs (Intel Xeon)."]}}